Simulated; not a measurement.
{"formula": "Rb2FeTe2", "space_group": "Ibam", "property": "Bader charges", "method": {"name": "r²SCAN+rVV10, with Bader's analysis of the density", "program": "our DFT code", "known_error": "In our tests on over 100 crystals, our DFT code's and VASP's mean charges of an element differed by 0.01 e in the median, and by about 0.3 e at most, in perchlorates, where our DFT code's match a calculation with all the electrons."}, "notes": ["A Bader charge is not an oxidation state: in a salt it's usually smaller, and in an alloy it also counts how the atoms share the space.", "Our own script averages the atoms' charges, and gives any maximum of the density on a bond between two like atoms of a non-metal or metalloid to those atoms.", "The values leave out spin–orbit coupling.", "The remaining notes are on the crystal's structure and ground state.", "Without a U, the gap in r²SCAN+rVV10 of a compound with moments on an open d shell can be several times too narrow.", "r²SCAN+rVV10 can choose the wrong magnetic order, or give one to a crystal that really has none.", "r²SCAN puts the magnetic metals Cr, Fe and Co too low in energy beside many of their compounds, so this crystal's energy above the hull may be too high."], "structure": {"cell": {"a": 7.583, "b": 14.556, "c": 6.778}, "sites": [["Rb", "8j", 0.1736, 0.3556, 0], ["Fe", "4a", 0, 0, 0.25], ["Te", "8j", 0.1873, 0.1026, 0]], "relaxed_in": "r²SCAN+rVV10", "starting_structure": "a calculated one from the Open Quantum Materials Database"}, "values": {"mean_charges_e": {"Rb": 0.77, "Fe": 0.68, "Te": -1.11}, "mean_basin_volumes_Å3": {"Rb": 31.0, "Fe": 15.6, "Te": 54.4}}, "ground_state": {"method": "r²SCAN+rVV10", "program": "our DFT code", "energy_above_hull_meV_per_atom": 16, "magnetic_order": "antiferromagnetic"}, "run_times": {"this_property": ["Our DFT code, r²SCAN+rVV10 single point with Bader charges (20 atoms, 60 k-points, spin-polarised): 49 s on 16 vCPUs (Intel Xeon)."]}}